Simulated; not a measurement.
{"series": "Loss of OSiMe3 from M(OMe)3(OSiMe3) as a radical, in the gas", "what_changes": "the central atom, M", "about": "These values are gathered from the members' own records, and the series may have further members that aren't given here. A pair of members is compared in the methods that have both. The methods disagree on it if two put it in opposite orders, each by more than any stated margin, and it's otherwise too close to tell if one is within that margin. Signs are counted likewise. A percentage is null where the mean size is within the margin. Agreement between methods doesn't show that they're right.", "quantities": [{"quantity": "the reaction's enthalpy at 298 K, in kJ/mol", "methods_and_checks": [{"for": ["Ti(OMe)3(OSiMe3)", "Zr(OMe)3(OSiMe3)", "Hf(OMe)3(OSiMe3)"], "about": "Single points, in Gaussian bases, on PBE0-D3(BJ) structures, with shared vibrational and spin–orbit terms. CCSD(T) is in a triple-zeta basis, with MP2's correction to quadruple zeta. A member may never have been made. The check that follows covers only the members that are marked as within it. On 30 measured transition metals' bond enthalpies (nearly all to F, Cl or methyl, and none of them to Zr or Hf), ωB97M-V is off by a mean of 18 kJ/mol (4.8%), and passes the marks that were set beforehand."}, {"for": ["Si(OMe)3(OSiMe3)"], "about": "Single points, in Gaussian bases, on PBE0-D3(BJ) structures, with shared vibrational and spin–orbit terms. CCSD(T) is in a triple-zeta basis, with MP2's correction to quadruple zeta. A member may never have been made. The check that follows covers only the members that are marked as within it. On 36 measured main-group bond enthalpies (nearly all to H, halogens or alkyls, and none of them to Ga or In), ωB97M-V is off by a mean of 10 kJ/mol (3.1%), and passes the marks that were set beforehand."}], "members": [{"member": "Ti(OMe)3(OSiMe3)", "note": "ωB97M-V's reaction energy is 29 kJ/mol below CCSD(T)'s 491 (both electronic), so the main value is unsure.", "ωB97M-V": 453.4, "PBE0-D3(BJ)": 453.0, "r²SCAN-D4": 472.1, "ωB97M(2)": 473.4, "CCSD(T)": 482.2}, {"member": "Zr(OMe)3(OSiMe3)", "ωB97M-V": 547.1, "PBE0-D3(BJ)": 529.4, "r²SCAN-D4": 523.7, "ωB97M(2)": 549.9, "CCSD(T)": 555.5}, {"member": "Hf(OMe)3(OSiMe3)", "ωB97M-V": 567.2, "PBE0-D3(BJ)": 546.4, "r²SCAN-D4": 541.9, "ωB97M(2)": 569.7, "CCSD(T)": 580.3}, {"member": "Si(OMe)3(OSiMe3)", "ωB97M-V": 605.3, "PBE0-D3(BJ)": 573.3, "r²SCAN-D4": 565.2, "ωB97M(2)": 602.8, "CCSD(T)": 609.1}], "agreement": {"margin": 4.0, "all methods": {"on_each_member's_sign": {"agree": 4, "disagree": 0}, "on_each_pair's_order": {"agree": 6, "disagree": 0}}, "PBE0-D3(BJ) against ωB97M-V": {"on_each_member's_sign": {"agree": 4, "disagree": 0}, "on_each_pair's_order": {"agree": 6, "disagree": 0}, "mean_difference": -17.7, "mean_absolute_difference_as_percent_of_the_mean_size": 3.3, "mean_absolute_difference_in_changes_between_members_as_percent_of_their_mean_size": 20.6}, "r²SCAN-D4 against ωB97M-V": {"on_each_member's_sign": {"agree": 4, "disagree": 0}, "on_each_pair's_order": {"agree": 6, "disagree": 0}, "mean_difference": -17.5, "mean_absolute_difference_as_percent_of_the_mean_size": 4.9, "mean_absolute_difference_in_changes_between_members_as_percent_of_their_mean_size": 37.5}, "ωB97M(2) against ωB97M-V": {"on_each_member's_sign": {"agree": 4, "disagree": 0}, "on_each_pair's_order": {"agree": 6, "disagree": 0}, "mean_difference": 5.7, "mean_absolute_difference_as_percent_of_the_mean_size": 1.3, "mean_absolute_difference_in_changes_between_members_as_percent_of_their_mean_size": 14.2}, "CCSD(T) against ωB97M-V": {"on_each_member's_sign": {"agree": 4, "disagree": 0}, "on_each_pair's_order": {"agree": 6, "disagree": 0}, "mean_difference": 13.5, "mean_absolute_difference_as_percent_of_the_mean_size": 2.5, "mean_absolute_difference_in_changes_between_members_as_percent_of_their_mean_size": 16.8}}}, {"quantity": "the length of the bond that breaks, in Å", "methods_and_checks": ["Relaxed in PBE0-D3(BJ), in the DFT code. On 33 measured gas-phase bond lengths, PBE0-D3(BJ) is off by a mean of 0.009 Å (0.5%), and passes the marks that were set beforehand."], "members": [{"member": "Ti(OMe)3(OSiMe3)", "PBE0-D3(BJ)": 1.807}, {"member": "Zr(OMe)3(OSiMe3)", "PBE0-D3(BJ)": 1.947}, {"member": "Hf(OMe)3(OSiMe3)", "PBE0-D3(BJ)": 1.937}, {"member": "Si(OMe)3(OSiMe3)", "PBE0-D3(BJ)": 1.612}]}]}